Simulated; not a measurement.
{"formula": "LaCo2Zn", "space_group": "R-3m", "property": "plasma frequency and Fermi velocity", "method": {"name": "r²SCAN", "program": "The DFT code and BoltzTraP2 26.3.1", "known_error": "In our tests on 28 metals, its plasma frequencies missed the measured ones by 13% in the median and were mostly too high, most of all in the magnets Fe and FeSn, at 1.7 and 2.6 times the measured."}, "notes": ["BoltzTraP2 interpolated the bands from 1128 irreducible k-points. The sums over the Fermi surface are at 300 K, without spin–orbit coupling. The plasma frequency is Drude's, unscreened. All electrons are taken to have one mean free path λ, which isn't calculated. Correlations that make electrons heavier are left out.", "These are the figures of the magnetic order that is given, and can change much with that order.", "The remaining notes are on the crystal's structure and ground state.", "r²SCAN puts the magnetic metals Cr, Fe and Co too low in energy beside many of their compounds, so one that has been made can seem unstable, most of all where that element is among its competing phases.", "r²SCAN can give a metal moments that are too large, or that the real one lacks, and can choose the wrong order."], "values": {"plasma_frequency_eV": 3.15, "rms_fermi_velocity_1e5_m_per_s": 3.57, "resistivity_times_mean_free_path_1e-16_ohm_m2": 19.2, "lowest_plasma_frequency_eV": 2.88, "highest_plasma_frequency_eV": 3.27, "resistivity_times_mean_free_path_along_best_axis_1e-16_ohm_m2": 18.7, "resistivity_times_mean_free_path_along_worst_axis_1e-16_ohm_m2": 20.1}, "structure": {"cell": {"a": 4.191, "c": 15.129}, "sites": [["La", "3a", 0, 0, 0], ["Co", "6c", 0, 0, 0.1804], ["Zn", "3b", 0, 0, 0.5]], "relaxed_in": "r²SCAN", "starting_structure": "a calculated one from the Alexandria database"}, "ground_state": {"method": "r²SCAN", "program": "dft", "energy_above_hull_meV_per_atom": 95, "magnetic_order": "antiferromagnetic"}, "notes_on_the_results": {"notes": ["The plasma frequency is 3.27 eV in the ab plane and 2.88 along c, with a root mean square of 3.15. On their own k-mesh, these sums have 0.57 states per eV and atom at the Fermi level.", "The resistivity times λ is 18.7 × 10⁻¹⁶ Ω m² in the ab plane and 20.1 along c, with a harmonic mean of 19.2.", "The remaining notes are on the crystal's structure and ground state.", "The crystal lies 95 meV per atom above another structure of this formula, one from Alexandria in space group Pmma."]}, "run_times": {"this_property": ["r²SCAN single point with band energies, 8 runs (8 atoms, 1,728 k-points, spin-polarised): from 26 s (bands at 66 k-points) to 75 s (bands at 564 k-points) on 16 vCPUs, summing to 6.9 min.", "BoltzTraP2, band interpolation and Boltzmann transport, 4 runs (8 atoms, 10 bands): from 7 s (66 irreducible k-points) to 11 s (1,128 irreducible k-points) on 4 vCPUs (AMD EPYC), summing to 37 s.", "Together these used 1.9 vCPU-hours."]}}